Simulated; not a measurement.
{"step": "O–H → H on another O, sought towards the channel's middle, in a cell of charge +1", "site": "one of the stack's own O atoms", "place": "1.8 Å into the amorphous HfO₂ from interface 1, amorphous InGaZnO₄ under amorphous HfO₂", "stack": "amorphous HfO₂ on amorphous InGaZnO₄", "series": ["a proton's hop in amorphous HfO₂, towards the channel's middle, in a stack of amorphous HfO₂ on amorphous InGaZnO₄, by its depth at interface 1, amorphous InGaZnO₄ under amorphous HfO₂"], "model": "The clean cell has 260 atoms and is 11.0 × 11.0 Å in the plane. It repeats 14 Å of amorphous InGaZnO₄ and 12 Å of amorphous HfO₂, with no vacuum. The periodic stack has 14 Å of amorphous InGaZnO₄ and 12 Å of amorphous HfO₂, with two abrupt interfaces and no hydrogen. Both glasses were melted and quenched together, with walls to keep their cations from mixing, on the learned potential NEP89, and then annealed on the learned potential PET-MAD, while a restraint kept the layers from polarising along the normal. This one was chosen from 8 that r²SCAN relaxed, by their energies, gaps, built-in fields and odd coordinations. r²SCAN aged it by keeping whichever of 280 local disturbances lowered it, and relaxed its atoms and its period at a fixed area. It is one model of many possible local structures.", "method": "Plane-wave PAW DFT in our DFT code, with waves that fade out about a cutoff of 510 eV and end at 561, the one k-point (¼, ¼, ¼) and 0.01 eV of Gaussian smearing. A model of springs sketched routes for this step, with its possible partners and the sides from which they meet. A learned potential followed those, and proposed 2 routes. The meta-GGA r²SCAN took a single point at each one's top, and relaxed the ends of each, with all atoms free in a fixed lattice. It ran a climbing-image nudged elastic band of five inner images on 1 of them. The screened hybrid HSE06 then relaxed that route's ends and band again. The values in the double range-separated hybrid HISS are single points on HSE06's structures. A charge's periodic images are removed by this study's own solution of Komsa and Pasquarello's model for layered dielectrics. A band edge is the bulk's in the same functional, lined up by the potential in its layer. Every functional's start, top and end were solved with a search for lower electronic states. This is one step at one site of one model, and another mechanism can be lower. The energies have no vibrations, tunnelling or temperature.", "known_errors": "Against 10 measured activation energies of H₂'s reaction with dangling bonds and of the H's loss, with zero-point terms, HSE06 was 0.35 eV off on average (16% of their size). That missed our marks, but beat predicting no change between like cases. The others' mean misses were: HISS 0.36 eV (17%), r²SCAN 0.39 eV (18%). At the Si and Ge of a channel, its barriers counted from H₂ in the gas were on average 0.33 eV too low (21%), and its energies to free an H atom 0.48 eV too high (18%). Some of the measured barriers count from H₂ dissolved in the oxide, which could move that first error by 0.1 eV (6%) either way. Those are all in Si, SiGe, SiC or SiO₂, and no other material's, passivant's or step's energy was checked. In 162 cases drawn at random, a wider search from another seed found a top over 0.1 eV lower in r²SCAN for 11, by up to 1.05 eV (65% of its barrier). In 124 cases, VASP's r²SCAN barrier on the same structures differed by 0.01 eV on average (0.9%).", "conventions": "The reaction energy is the end's less the start's. Each is this route's own local minimum, with the reactants or the products side by side, and their lowest form can lie well under it. Atoms keep their numbers in the clean stack, but for added ones and the site's own H, which follow those, and z runs across the layers. Each near atom is given in one periodic image, so a bond may cross the cell's edge. An IAO charge is an atom's charge in our DFT code's intrinsic atomic orbitals. This thin cell's gap is wider than the bulk's, so it can hold a carrier on atoms that it would leave in a thick layer.", "bonds_in_HSE06": {"broken": ["O128–Hf172", "O128–H261"], "formed": ["O91–H261", "O128–Hf144"]}, "barrier_eV": {"HSE06": 0.28, "HISS": 0.32, "r²SCAN": 0.28}, "reverse_barrier_eV": {"HSE06": 0.53, "HISS": 0.54, "r²SCAN": 0.53}, "reaction_energy_eV": {"HSE06": -0.25, "HISS": -0.22, "r²SCAN": -0.25}, "agreement_of_the_functionals": {"spread_of_the_barrier": "0.04 eV, or 14% of HSE06's barrier", "all_give_the_reaction_energy_one_sign": true}, "paths": {"HSE06": {"distance_along_it_angstrom": [0.0, 0.49, 1.02, 1.4, 1.73, 2.15, 2.49], "uncorrected_energy_eV": [0.0, 0.04, 0.28, 0.05, -0.11, -0.23, -0.26], "lengths_angstrom": {"O91–H261": [1.94, 1.79, 1.24, 1.0, 0.98, 0.97, 0.97], "O128–Hf144": [3.01, 2.86, 2.63, 2.58, 2.38, 2.24, 2.21], "O128–Hf172": [2.49, 2.58, 2.69, 2.74, 2.84, 2.93, 2.91], "O128–H261": [0.98, 0.99, 1.2, 1.6, 1.79, 2.06, 2.23]}}, "r²SCAN": {"distance_along_it_angstrom": [0.0, 0.5, 0.97, 1.3, 1.65, 2.01, 2.34], "uncorrected_energy_eV": [0.0, 0.06, 0.29, 0.06, -0.11, -0.22, -0.26], "lengths_angstrom": {"O91–H261": [1.93, 1.75, 1.25, 1.01, 0.98, 0.98, 0.97], "O128–Hf144": [3.0, 2.77, 2.57, 2.52, 2.35, 2.25, 2.22], "O128–Hf172": [2.48, 2.61, 2.7, 2.76, 2.84, 2.89, 2.89], "O128–H261": [0.98, 0.99, 1.21, 1.58, 1.81, 2.04, 2.24]}}}, "hydrogen's_vibrations_in_r²SCAN": {"moving_atoms_with_all_others_held": ["H261"], "harmonic_modes_per_cm": {"start": [787, 1030, 3307], "top": ["918i", 1235, 1557], "end": [645, 975, 3532]}, "zero_point_energy_to_add_eV": {"barrier": {"H": -0.145, "D": -0.102}, "reverse_barrier": {"H": -0.146, "D": -0.104}, "reaction_energy": {"H": 0.002, "D": 0.001}}}, "rates": {"about": "Estimates as (kT/h) exp(−barrier/kT), with any zero-point term above, and with no entropy or tunnelling. They are for atoms that already lie as at that end, so the supply of a reactant isn't in them. A barrier under 0.15 eV has none, nor has a path with no top between its ends, or an end that is held or that lies over a dip. The isotope ratio is from the harmonic partition functions of the modes above. An error of 0.1 eV is a factor of 18 at 125 °C, and of 6 at 400 °C.", "forward at 125 °C": {"log10_per_second": {"HISS": 10.7}, "rate_over_that_with_D_for_every_moving_H": 3.7}, "forward at 400 °C": {"log10_per_second": {"HISS": 11.8}, "rate_over_that_with_D_for_every_moving_H": 2.3}, "reverse at 125 °C": {"log10_per_second": {"HSE06": 8.1, "HISS": 7.9, "r²SCAN": 8.1}, "spread_in_decades": 0.2, "rate_over_that_with_D_for_every_moving_H": 3.9}, "reverse at 400 °C": {"log10_per_second": {"HSE06": 10.3, "HISS": 10.2, "r²SCAN": 10.3}, "spread_in_decades": 0.1, "rate_over_that_with_D_for_every_moving_H": 2.4}}, "electrons_in_HSE06": {"gap of amorphous InGaZnO₄, eV": 2.62, "start": {"iao_charges": {"H261": 0.37, "O91": -0.81, "O128": -0.77}}, "top": {"iao_charges": {"H261": 0.35, "O91": -0.79, "O128": -0.8}}, "end": {"iao_charges": {"H261": 0.39, "O91": -0.75, "O128": -0.79}}}, "ends_in_HSE06": {"start": [{"atom": "H261", "bonds_angstrom": {"O128": 0.976}}, {"atom": "O91", "bonds_angstrom": {"Hf147": 2.048, "Hf144": 2.122, "Ga2": 2.161}, "bond_angles_degrees": [94.2, 119.7, 141.3]}, {"atom": "O128", "bonds_angstrom": {"H261": 0.976, "Hf143": 2.205, "Hf179": 2.249, "Hf172": 2.494}, "bond_angles_degrees": [86.1, 91.1, 98.1, 101.8, 136.6, 155.5]}], "end": [{"atom": "H261", "bonds_angstrom": {"O91": 0.968}}, {"atom": "O91", "bonds_angstrom": {"H261": 0.968, "Hf147": 2.171, "Hf144": 2.242}, "bond_angles_degrees": [96.6, 98.3, 137.9]}, {"atom": "O128", "bonds_angstrom": {"Hf179": 2.066, "Hf143": 2.069, "Hf144": 2.212}, "bond_angles_degrees": [101.7, 105.1, 107.5]}]}, "near_atoms_in_HSE06_angstrom": {"start": {"H261": [0.28, 0.15, 0.26], "O128": [0.35, 0.7, 1.06], "O91": [-0.48, -0.65, -1.33], "Hf144": [-1.65, 1.11, -1.14], "O195": [0.21, 2.02, -1.42], "O89": [1.16, -2.06, 0.84], "Hf147": [-0.3, -2.53, -0.55], "O130": [2.6, 0.89, -0.33], "O242": [-1.64, -1.87, 0.9], "Hf143": [1.35, 2.51, 0.29], "Hf172": [0.12, -1.32, 2.51], "O193": [-2.23, 1.26, 0.78], "Hf179": [-1.06, 1.7, 2.5], "O97": [-1.78, -0.34, 2.65], "O78": [1.77, -0.77, -2.87], "Ga11": [2.75, 0.54, -2.15], "O212": [-1.75, 0.47, -3.2], "Ga2": [0.0, -0.3, -3.41], "O187": [0.42, 0.47, 3.63], "O129": [0.66, 3.11, 2.1], "O259": [-1.93, -3.05, -1.83], "In23": [-2.94, -1.49, -2.64]}, "top, those over 0.1 Å from the start": {"H261": [0.0, 0.0, 0.0], "O128": [0.12, 0.79, 0.9], "O91": [-0.45, -0.61, -0.98], "Hf144": [-1.64, 1.14, -1.02], "O242": [-1.66, -1.95, 0.98], "O193": [-2.42, 1.29, 0.84], "O78": [1.64, -0.72, -2.86], "O212": [-1.69, 0.44, -3.1], "Ga2": [-0.01, -0.22, -3.61]}, "end, those over 0.1 Å from the start": {"H261": [0.47, -0.43, -0.81], "O128": [-0.11, 1.01, 0.79], "O91": [-0.35, -0.76, -1.21], "Hf144": [-1.55, 1.11, -0.88], "O195": [0.27, 2.01, -1.57], "Hf147": [-0.29, -2.79, -0.46], "O130": [2.49, 0.8, -0.34], "O242": [-1.64, -1.97, 0.94], "Hf143": [1.26, 2.47, 0.24], "Hf172": [0.02, -1.35, 2.48], "O193": [-2.56, 1.33, 0.89], "O212": [-1.67, 0.44, -3.06], "Ga2": [0.01, -0.23, -3.55], "O187": [0.36, 0.46, 3.52]}}, "run_times": ["r²SCAN relaxation in our DFT code (260 atoms): 120 s on 16 vCPUs (AMD EPYC).", "r²SCAN single point with a search for lower states in our DFT code, 4 runs (260 to 261 atoms): 162 to 314 s each on 32 vCPUs (AMD EPYC).", "sketches of the reaction's routes from a model of springs: 6 s on 2 vCPUs (AMD EPYC).", "searches for saddles and their ends with a learned potential, and not DFT (261 atoms): 18 s on one shared H100.", "r²SCAN single point in our DFT code, 2 runs (261 atoms): 105 to 106 s each on 16 vCPUs (AMD EPYC).", "r²SCAN relaxation of a reaction's end in our DFT code, 4 runs (261 atoms): 202 to 224 s each on 16 vCPUs (AMD EPYC, Intel Xeon).", "r²SCAN elastic band in our DFT code (261 atoms): 825 s on 32 vCPUs (AMD EPYC).", "HSE06 relaxation in our DFT code (260 atoms): 395 s on 32 vCPUs (AMD EPYC).", "HSE06 single point with a search for lower states in our DFT code (260 atoms): 70 s on one H100.", "HSE06 relaxation of a reaction's end in our DFT code, 2 runs (261 atoms): 23 to 36 s each on one H200.", "HSE06 elastic band in our DFT code (261 atoms): 127 s on one H100.", "HSE06 single point with a search for lower states in our DFT code, 3 runs (261 atoms): 62 to 66 s each on one H200.", "HISS single point with a search for lower states in our DFT code, 4 runs (260 to 261 atoms): 79 to 98 s each on one H200.", "r²SCAN displacements of hydrogen in our DFT code, 3 runs (261 atoms): 350 to 548 s each on 16 vCPUs (AMD EPYC, Intel Xeon)."]}